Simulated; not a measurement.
{"step": "NHCHCHNH* → NHCHCHN* + H*", "face": "NiAl(110)", "about": "Part of a network of reactions for the thermal atomic layer deposition of NiAl on itself. The slab was cut from the crystal at rev-vdW-DF2's lattice (a = 2.881 Å), and is 6.2 Å thick, with its lowest 50% of atoms held and Al and Ni outermost. In rev-vdW-DF2 it had the lowest surface energy of 8 endings of 5 low-index faces that aren't polar, each in its smallest cell, at chemical potentials midway between those of the film's equilibria with its two neighbouring solids. In rev-vdW-DF2's tests of this slab with Cl, CO and an adatom, a finer k-mesh than the energies' moved an energy of adsorption by up to 0.02 eV (1.2%), a wider cell (where the site was the same) by 0.01 eV (1.1%), and more held layers by 0.04 eV (2.9%), where the percentages are of those energies' mean size.", "method": "Plane-wave PAW DFT in our DFT code. rev-vdW-DF2 made the structures and vibrations, from starts that learned potentials proposed, and r²SCAN+rVV10, optB88-vdW and RPBE are single points on those structures. optB88-vdW is close kin to rev-vdW-DF2, so their agreement shows little, and RPBE has no dispersion, so it binds large fragments too weakly. A star marks what is adsorbed. Each fragment is alone in its cell on a clean face, where a film that grows is crowded and rough. Energies are electronic, with no zero-point energy unless they say so. The slab is Al32Ni32, with its lowest 32 atoms held, in a cell of 0.94 nm² by 22.5 Å, with a dipole correction. Its k-mesh is 2×2 shifted for structures and 3×3 for energies, which are extrapolated from a Gaussian smearing of 0.2 eV. Each energy had a search for lower electronic states. rev-vdW-DF2's also tested for a magnet, and the other methods have spin only where it found one. Wavenumbers are with the slab held still, so by the reduced mass the stretch of a bond to one of its atoms is too low, by up to about half where that atom is much the lighter. Reactants and products are each at their lowest found, and apart, from runs that aren't among those timed here. Free molecules and solids were relaxed in rev-vdW-DF2 too, in cells and meshes of their own, and each method has one cutoff for them and the slab. Atoms count as bonded within 1.22 times the sum of their covalent radii plus 0.1 Å, and hollows of different stacking aren't told apart.", "search": "The learned potential PET-MAD began 18 scans and 40 guesses with the bonds half made, and refined the lowest, which it also tried at 24 other places. Another learned potential climbed from 32 copies of the lowest tops. DFT tried 4 of the lowest paths, and a lower one may exist. Moves between sites and conformers are taken to be faster than the step. One calculator jumped between all these structures, which is the likely cause of any warning on its trajectory's energy.", "known_errors": ["Against 15 barriers of small molecules on Ru, Rh, Ir and NiAl, derived from measurements (three are those of functionals that match molecular beams, one of them RPBE), the mean absolute error was 0.41 eV (46% of the mean size) in rev-vdW-DF2, 0.50 (55%) in r²SCAN+rVV10, 0.35 (39%) in optB88-vdW and 0.16 (18%) in RPBE. On average rev-vdW-DF2 put the 7 from the gas 0.56 eV (77%) too low, the 5 splittings on the surface 0.29 eV (31%) too low and the 3 recombinations 0.28 eV (22%) too high. In rev-vdW-DF2, 29 differences between them of over 0.2 eV (0.87 on average) were 58% off, and 86% had the right sign. So rev-vdW-DF2 missed our pass mark (0.2 eV and 25%, with differences under 50% off and 85% right in sign). RPBE met it. Trends between faces are barely tested. No measured case had a halogen, a precursor or a large ligand, or was on Mo or a silicide.", "A random 162 steps were searched again on PET-MAD alone, about three times as hard and from another seed. In rev-vdW-DF2 its top was over 0.1 eV lower (about 14% of a typical barrier) in 24, and that much higher in 11. Only 10 of the lower ones were converged saddles that lead to the products, and those were at most 0.5 eV lower.", "As a test of the program alone, VASP made r²SCAN+rVV10 single points on the same structures for 1099 steps of smaller fragments without spin. Its barriers differed from our DFT code's by a mean 0.004 eV (0.6% of their mean size), and by at most 0.03."], "outcome": "The top is a saddle that was converged on DFT's forces, with a negative curvature along its mode. DFT relaxations from its two sides gave the structures before and after it. Those could stop at 0.05 eV/Å, so either may be a shelf and no true minimum.", "top_above_the_reactants_eV": {"rev-vdW-DF2": 0.92, "r²SCAN+rVV10": 0.98, "optB88-vdW": 0.93, "RPBE": 0.84, "range": "0.14 eV, 15% of their mean size (0.06 eV without RPBE)"}, "top_above_the_free_molecule_eV": {"rev-vdW-DF2": -1.34, "r²SCAN+rVV10": -1.62, "optB88-vdW": -1.3, "RPBE": 0.04, "range": "1.66 eV, 154% of their mean size (0.32 eV without RPBE)", "signs": "differ, but only by RPBE's"}, "reaction_energy_eV": {"rev-vdW-DF2": -0.31, "r²SCAN+rVV10": -0.3, "optB88-vdW": -0.35, "RPBE": -0.48, "range": "0.18 eV, 50% of their mean size (0.05 eV without RPBE)", "signs": "agree"}, "rates": {"about": "By transition-state theory, at kT/h over the highest in free energy of the top and the two sides, with no tunnelling, diffusion or count of equivalent paths. Where two fragments meet, a constant is per site, and is to be multiplied by both coverages. The adsorbate's atoms vibrate harmonically on a rigid slab, with imaginary modes and those under 50 cm⁻¹ raised to that, which understates the entropy of what is loosely bound.", "°C": [200, 300, 400], "forward": {"rev-vdW-DF2_zero_point_change_to_the_top_eV": -0.17, "rev-vdW-DF2_prefactor_over_the_top_at_300_°C_per_s": "5.2e+13", "log10_rate_constant_per_s": {"rev-vdW-DF2": [5.6, 7.1, 8.2], "r²SCAN+rVV10": [5.0, 6.6, 7.8], "optB88-vdW": [5.6, 7.1, 8.2], "RPBE": [6.5, 7.9, 8.8], "range": [1.5, 1.3, 1.0], "range_without_RPBE": [0.6, 0.5, 0.4]}}, "backward": {"rev-vdW-DF2_zero_point_change_to_the_top_eV": -0.02, "rev-vdW-DF2_prefactor_over_the_top_at_300_°C_per_s": "7.8e+12", "log10_rate_constant_per_s": {"rev-vdW-DF2": [-0.1, 2.2, 3.9], "r²SCAN+rVV10": [-0.5, 1.9, 3.5], "optB88-vdW": [-0.5, 1.9, 3.5], "RPBE": [-0.9, 1.5, 3.3], "range": [0.8, 0.7, 0.6], "range_without_RPBE": [0.4, 0.3, 0.4]}}, "from_the_gas": {"about": "Of an ideal gas that is trapped at every collision, and then either leaves or takes this step, on 15 sites a nm².", "collisions_per_site_and_s_at_10_Pa": [11000.0, 9800.0, 9000.0], "log10_chance_per_collision": {"rev-vdW-DF2": [0.0, 0.0, 0.0], "r²SCAN+rVV10": [0.0, 0.0, 0.0], "optB88-vdW": [0.0, 0.0, 0.0], "RPBE": [-4.6, -4.6, -4.5], "range": [4.6, 4.6, 4.5], "range_without_RPBE": [0.0, 0.0, 0.0]}}}, "in_rev-vdW-DF2": {"apart": {"NHCHCHNH*": "N to 1 Al and 1 Ni; C to 1 Ni (×2); N to 2 Al", "H*": "H to 1 Al and 2 Ni", "NHCHCHN*": "N to 2 Al and 2 Ni; N to 1 Al"}, "along_the_path": {"before": {"eV_against_the_top_on_the_structures_mesh": -0.63, "parting_N7–H8_Å": 1.04, "bonded": "N to 1 Al; C to 1 Ni; N to 1 Al and 1 Ni"}, "top": {"eV_against_the_top_on_the_structures_mesh": 0.0, "parting_N7–H8_Å": 1.46, "bonded": "N to 1 Al; C to 1 Ni; N to 1 Al and 2 Ni; H to 1 Ni"}, "after": {"eV_against_the_top_on_the_structures_mesh": -1.25, "parting_N7–H8_Å": 3.04, "bonded": "N to 1 Al; N to 2 Al and 2 Ni; H to 1 Al and 2 Ni"}}, "at_the_top": {"bonds_to_the_slab_Å": {"N1–Al(s)": [1.93], "C5–Ni(s)": [2.23], "N7–Al(s)": [1.89], "N7–Ni(s)": [2.02, 2.05], "H8–Ni(s)": [1.53]}, "own_bonds_Å": {"N1–H2": 1.02, "N1–C3": 1.33, "C3–H4": 1.09, "C3–C5": 1.41, "C5–H6": 1.09, "C5–N7": 1.39}, "bader_charge_e": -1.36, "bader_charges_e": {"N1": -1.38, "H2": 0.38, "C3": 0.51, "H4": 0.05, "C5": 0.31, "H6": 0.05, "N7": -1.36, "H8": 0.08}, "work_function_eV": {"clean": 4.89, "with_it": 3.98}, "d_band_centre_of_the_bonded_atoms_when_clean_eV": -1.53, "largest_move_of_a_slab_atom_Å": 0.22, "wavenumbers_cm-1": "1077i 106 183 196 270 306 337 398 418 528 627 745 821 880 1014 1158 1215 1285 1404 1478 1781 3039 3055 3439", "structure_Å": "N1 0.00 0.00 2.02; H2 -0.69 0.53 2.55; C3 0.46 -1.09 2.63; H4 0.05 -1.41 3.59; C5 1.47 -1.89 2.05; H6 1.81 -2.77 2.61; N7 2.30 -1.43 1.03; H8 2.75 -0.09 1.38; Al(s) 0.01 0.23 0.11; Ni(s) 0.85 -2.38 -0.03; Al(s) 3.57 -2.35 -0.01; Ni(s) 2.62 0.25 -0.10"}}, "notes": ["No barrier was sought between the gas and its adsorbed state."], "run_times": ["a search for a fragment's poses with the learned potential PET-MAD (72 atoms): 446 s on 16 vCPUs (AMD EPYC).", "a search for a step's saddles with the learned potential PET-MAD (72 atoms): 455 s on 16 vCPUs (AMD EPYC).", "rev-vdW-DF2 search for a saddle and its ends in our DFT code, with the learned potential PET-MAD choosing the steps, 2 runs (72 atoms): 390 to 762 s each on 16 vCPUs (AMD EPYC).", "rev-vdW-DF2 relaxation of a slab in our DFT code (64 atoms): 23 s on 16 vCPUs (AMD EPYC).", "rev-vdW-DF2 single point on a slab in our DFT code, with a search for lower electronic states, 3 runs (64 to 72 atoms): 11 to 245 s each on 16 vCPUs (AMD EPYC).", "r²SCAN+rVV10 single point on a slab in our DFT code, with a search for lower electronic states, 2 runs (64 to 72 atoms): 71 to 125 s each on 16 vCPUs (AMD EPYC).", "optB88-vdW single point on a slab in our DFT code, with a search for lower electronic states, 2 runs (64 to 72 atoms): 18 to 43 s each on 16 vCPUs (AMD EPYC).", "RPBE single point on a slab in our DFT code, with a search for lower electronic states, 2 runs (64 to 72 atoms): 17 to 29 s each on 16 vCPUs (AMD EPYC).", "searches for saddles and their ends with a learned potential, and not DFT (72 atoms): 9 s on one shared H100.", "rev-vdW-DF2 force constants of an adsorbate by finite differences in our DFT code, 2 runs (72 atoms): 323 to 341 s each on 16 vCPUs (AMD EPYC)."]}